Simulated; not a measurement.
{"formula": "C14H12Cl2N2O", "space_group": "P-1", "property": "band gap under pressure", "method": {"name": "r²SCAN+rVV10, from cells of slightly less and more volume with the shape and atoms relaxed, at 0 K", "program": "dft", "known_error": "In our tests of r²SCAN on nine mostly stiff crystals without moments, the gap's dE/d ln V was on average 1.0 eV from the measured one and its dE/dP 7 meV per GPa, though a soft crystal's error per GPa can be many times that."}, "notes": ["Its molecules, chains or layers are only weakly bound to one another, so the modulus, and any slope per GPa, is rough.", "The remaining notes are on the crystal's structure and ground state.", "In a crystal of molecules, the gap in r²SCAN+rVV10 was typically 35 to 45% narrower than by G₀W₀ in our tests."], "caution": "Some of these results are doubtful; see the notes after them.", "structure": {"cell": {"a": 7.856, "b": 8.613, "c": 11.106, "alpha": 97.51, "beta": 105.1, "gamma": 112.99}, "sites": [["C", "2i", 0.0484, 0.3792, 0.2189], ["C", "2i", 0.044, 0.2658, 0.6336], ["C", "2i", 0.0588, 0.3251, 0.4285], ["C", "2i", 0.1206, 0.8298, 0.6381], ["C", "2i", 0.13, 0.8879, 0.4335], ["C", "2i", 0.1306, 0.7765, 0.8373], ["C", "2i", 0.1412, 0.4264, 0.3496], ["C", "2i", 0.1375, 0.3688, 0.5642], ["C", "2i", 0.1858, 0.151, 0.9425], ["C", "2i", 0.2116, 0.9371, 0.5655], ["C", "2i", 0.2355, 0.8225, 0.9767], ["C", "2i", 0.2633, 0.6903, 0.034], ["C", "2i", 0.3306, 0.9875, 0.0626], ["C", "2i", 0.4463, 0.2936, 0.1566], ["H", "2i", 0.0472, 0.0326, 0.9041], ["H", "2i", 0.1084, 0.4559, 0.1574], ["H", "2i", 0.0999, 0.3041, 0.7382], ["H", "2i", 0.1605, 0.2629, 0.9733], ["H", "2i", 0.2489, 0.1693, 0.8656], ["H", "2i", 0.2721, 0.4873, 0.6138], ["H", "2i", 0.347, 0.0548, 0.6161], ["H", "2i", 0.352, 0.7392, 0.1388], ["H", "2i", 0.3574, 0.3442, 0.194], ["H", "2i", 0.4305, -0.0012, 0.1552], ["H", "2i", 0.4587, 0.6073, 0.8795], ["H", "2i", 0.5377, 0.2641, 0.2332], ["O", "2i", 0.2026, 0.5353, 0.979], ["N", "2i", 0.2118, 0.878, 0.7679], ["N", "2i", 0.3186, 0.1345, 0.0529], ["Cl", "2i", 0.247, 1.0177, 0.3449], ["Cl", "2i", 0.3621, 0.6137, 0.4197]], "relaxed_in": "r²SCAN+rVV10", "starting_structure": "a measured one from the Crystallography Open Database"}, "values": {"gap_slope_with_pressure_meV_per_GPa": -57.7, "gap_slope_with_log_volume_eV": 0.71, "least_direct_gap_slope_with_log_volume_eV": 1.05, "hydrostatic_bulk_modulus_GPa": 12.2}, "ground_state": {"method": "r²SCAN+rVV10", "program": "dft", "energy_above_hull_meV_per_atom": 305, "band_gap_eV": 2.45, "magnetic_order": "none"}, "notes_on_the_results": {"notes": ["With 2% less and more volume (steps of 0.02 in ln V), and the shape and atoms relaxed, the pressure changes by +0.27 and −0.22 GPa, which is a bulk modulus of 12.2 GPa. Each 1% of volume changes a by 0.66%, b by 0.20% and c by 0.18%, and the angles too.", "The r²SCAN+rVV10 gap changes by −12 meV when squeezed and by +16 meV when stretched, so dE/d ln V is 0.71 eV and dE/dP is −57.7 meV per GPa.", "The least direct gap changes by −22 meV when squeezed and by +20 meV when stretched, so its dE/d ln V is 1.05 eV and its dE/dP is −85.7 meV per GPa.", "A slope of under 1 eV in the volume is within the method's error, so even its sign is unsure.", "The remaining notes are on the crystal's structure and ground state.", "Its volume ends 6% smaller than in the measured structure from which it began. The calculation leaves out thermal and zero-point expansion."]}, "run_times": {"this_property": ["r²SCAN+rVV10 relaxation in a fixed cell, 11 runs (62 atoms, 75 k-points): from 50 s (1 step) to 6.0 min (12 steps) on 16 vCPUs (Intel Xeon), summing to 34 min.", "r²SCAN+rVV10 single point with band energies, 3 runs (62 atoms, 18 k-points, bands at 38 k-points): 23 to 40 s each on 16 vCPUs (Intel Xeon), summing to 96 s.", "Together these used 9.5 vCPU-hours."]}}